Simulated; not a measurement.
{"formula": "Rb2NaGaI4", "space_group": "P2/m", "property": "spin–orbit splittings at the band edges", "method": {"name": "r²SCAN with spin–orbit coupling", "program": "dft", "known_error": "In our tests on 11 semiconductors with no atom heavier than tellurium, r²SCAN's split-off energies were typically 5% under the measured ones (in Carrier and Wei, arXiv:cond-mat/0403409), while its gaps are usually too narrow, and its spin splittings have had only one test against measurement (Sakano et al., arXiv:1205.3005)."}, "notes": ["The bands, and so the gap, were made self-consistent with spin–orbit coupling, with no atom moved.", "The crystal has an inversion, which with time reversal keeps every level twofold, so no band's spins are split.", "Coordinates of k are in the reciprocal axes of the conventional cell.", "The remaining notes are on the crystal's structure and ground state.", "The gap of a halide in r²SCAN+rVV10 is typically 25 to 35% too narrow, by our tests."], "structure": {"cell": {"a": 8.399, "b": 4.827, "c": 8.531, "beta": 108.97}, "sites": [["Rb", "1a", 0, 0, 0], ["Rb", "1e", 0.5, 0.5, 0], ["Na", "1f", 0, 0.5, 0.5], ["Ga", "1g", 0.5, 0, 0.5], ["I", "2m", 0.2351, 0, 0.7166], ["I", "2n", 0.2563, 0.5, 0.2815]], "relaxed_in": "r²SCAN+rVV10", "starting_structure": "a calculated one from the Alexandria database"}, "values": {"r²SCAN_gap_without_the_coupling_eV": 3.35, "r²SCAN_gap_with_the_coupling_eV": 3.27, "valence_top_at": "zone-boundary point k = (0.5, 0, 0)", "conduction_bottom_at": "zone-boundary point k = (0, 0, 0.5)", "valence_spin_splitting_meV": 0, "valence_spin_splitting_coefficient_α_eV_Å": 0, "conduction_spin_splitting_meV": 0, "conduction_spin_splitting_coefficient_α_eV_Å": 0}, "ground_state": {"method": "r²SCAN+rVV10", "program": "dft", "energy_above_hull_meV_per_atom": 74, "magnetic_order": "none"}, "notes_on_the_results": {"notes": ["Without the coupling, neither edge is a threefold level that lies clear of the other bands, so no split-off energy is given."]}, "run_times": {"this_property": ["r²SCAN single point, 2 runs (8 atoms): 13 s (32 k-points) and 23 s (120 k-points) on 4 vCPUs (Intel Xeon).", "r²SCAN single point with band energies (8 atoms, 32 k-points, bands at 90 k-points): 16 s on 16 vCPUs (Intel Xeon).", "r²SCAN single point with band energies (8 atoms, 32 k-points, bands at 64 k-points): 27 s on 4 vCPUs (Intel Xeon).", "r²SCAN+SOC single point with band energies (8 atoms, 32 k-points, with a search for the band edges over many further k-points): 15 s on 16 vCPUs (Intel Xeon).", "Together these used 12 vCPU-minutes."]}}